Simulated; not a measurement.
{"formula": "Ti3Nb2B6", "space_group": "Cmmm", "property": "orbital make-up of the electronic states", "method": {"name": "r²SCAN, with Löwdin's projections of the states", "program": "our DFT code", "known_error": "In our tests on 61 crystals, our DFT code and VASP agreed within 0.05 eV on a centre and 1 point on a share nine times in ten, but another choice of orbitals often changes a share by 10 to 60% of itself, and typically moves a centre by 0.1 eV, or by 0.3 for an early metal's d and 0.7 for a metal's p."}, "notes": ["Our DFT code projects the states on free atoms' orbitals, made orthogonal by Löwdin's method, and our own script averages over energy, so counts and shares are approximate.", "A shell's centre is the mean energy of the middle 80% of its filled states, over all its element's atoms, and its marks are the means around their 10% and 90% points. Its count includes its share of the bonds, so a formally empty shell has one too.", "Energies are from the Fermi level, and states are counted down to −17 eV. A shell may have gaps between its marks, so its centre is a mean and needn't be a level. Weight in a distant band can pull a mark far out, and the centre too.", "Densities of states are of both spins, and are converged to about 5%, except beside narrow peaks and in dips. Those at the Fermi level are averaged over about 0.1 eV, so beside a steep edge they take in its tail.", "The rest of the states lies in shells that aren't named, such as most elements' outer s, or in no orbital, as between the atoms. Most metals' empty p shells aren't projected on, so their neighbours' counts and shares take in part of that weight."], "structure": {"cell": {"a": 3.074, "b": 22.52, "c": 3.282}, "sites": [["Ti", "2a", 0, 0, 0], ["Ti", "4j", 0, 0.1951, 0.5], ["Nb", "4i", 0, 0.3852, 0], ["B", "4i", 0, 0.2716, 0], ["B", "4j", 0, 0.0808, 0.5], ["B", "4j", 0, 0.4611, 0.5]], "relaxed_in": "r²SCAN", "starting_structure": "a calculated one from the Open Quantum Materials Database"}, "values": {"filled_shells": {"Ti 3d": {"electrons_per_atom": 2.8, "centre_eV": -2.13, "lower_mark_eV": -6.2, "upper_mark_eV": -0.4}, "Nb 4d": {"electrons_per_atom": 4.1, "centre_eV": -2.67, "lower_mark_eV": -6.7, "upper_mark_eV": -0.6}, "B 2p": {"electrons_per_atom": 2.6, "centre_eV": -4.09, "lower_mark_eV": -8.5, "upper_mark_eV": -1.6}}, "states_at_the_fermi_level_per_eV_per_atom": 0.32, "mean_states_per_eV_per_atom_in_ranges_from_the_fermi_level": {"−1.5 to 0 eV": 0.46, "−0.3 to 0 eV": 0.34, "0 to 0.3 eV": 0.27, "0 to 1.5 eV": 0.27}, "shares_at_the_fermi_level_percent": {"Ti 3d": 55, "Nb 4d": 30, "B 2p": 11, "the rest": 3}, "states_at_the_fermi_level_per_eV_per_atom_of_its_element": {"Ti 3d": 0.64, "Nb 4d": 0.53, "B 2p": 0.066}}, "ground_state": {"method": "r²SCAN", "program": "our DFT code", "energy_above_hull_meV_per_atom": 10, "magnetic_order": "none"}, "notes_on_the_results": {"notes": ["Within 1.5 eV of the Fermi level the density of states, per eV and atom and averaged over about 0.1 eV, is highest (0.70) at −0.80 eV. Within 1.5 eV of the Fermi level it is lowest (0.16) at +0.60 eV.", "The remaining notes are on the crystal's structure and ground state.", "Another structure of this formula, one from OQMD in space group Cmmm too but with its atoms arranged differently, lies 9 meV per atom below the crystal."]}, "run_times": {"this_property": ["Our DFT code, r²SCAN single point with density of states (11 atoms, 1,584 k-points, 9,680-point k-mesh for the density of states): 48 s on 16 vCPUs (AMD EPYC)."]}}